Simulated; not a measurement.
{"formula": "Mn2AsO6", "space_group": "P321", "property": "magnetic ground state among collinear orders", "method": {"name": "r²SCAN+U (U = 1.7 eV on Mn)", "program": "dft", "known_error": "On oxides and halides with a U in our tests, it told rightly whether a magnet has a net moment or is an antiferromagnet in 158 of 184, missed measured ordered moments by 0.3 μB on average, and gave an order to 10 of 11 that really have none. Its competing phases and elements may have used any of our builds. Put on one zero, their energies agreed within 0.13 meV per atom in nine of ten, but about one magnetic run in fifty ended in another state."}, "notes": ["The moments are spins alone, and a site's is that within a sphere whose radius is about 0.4 of its atom's shortest bond.", "A label such as Mn1 counts that element's sites, in the structure's order.", "The polarisation is averaged over about 0.1 eV."], "caution": "Some of these results are doubtful; see the notes after them.", "values": {"magnetic_order": "ferromagnetic", "kind_of_order_is_decided_in_this_method": false, "net_moment_μB_per_formula_unit": 7.0, "magnetisation_T": 0.94, "site_moments_μB": {"Mn1": 3.4, "Mn2": 2.77, "O1": -0.05, "O2": -0.05}, "spin_polarisation_at_fermi_level_percent": 100, "whole_band_gap_of_the_insulating_spin_eV": 2.79, "list_of_orders": [{"order": "parallel spins", "energy_meV_per_magnetic_atom": 0}, {"order": "spins opposed in 1/3 of the Mn1–Mn2 pairs at 3.52 Å, 1/3 at 3.55 Å and none of the Mn1–Mn1 pairs at 4.60 Å", "energy_meV_per_magnetic_atom": 12.8}, {"order": "spins opposed in none of the Mn1–Mn2 pairs at 3.52 Å, 2/3 at 3.55 Å and 2/3 of the Mn1–Mn1 pairs at 4.60 Å", "energy_meV_per_magnetic_atom": 19.1}, {"order": "spins opposed in all of the Mn1–Mn2 pairs at 3.52 Å, all at 3.55 Å and none of the Mn1–Mn1 pairs at 4.60 Å", "energy_meV_per_magnetic_atom": 26}]}, "structure": {"cell": {"a": 8.222, "c": 4.443}, "sites": [["Mn", "3e", 0.3555, 0, 0], ["Mn", "3f", 0.687, 0, 0.5], ["As", "1a", 0, 0, 0], ["As", "2d", "1/3", "2/3", 0.486], ["O", "6g", 0.098, 0.2147, 0.2261], ["O", "6g", 0.1187, 0.5799, 0.2582], ["O", "6g", 0.2255, 0.7718, 0.7078]], "relaxed_in": "r²SCAN+U (U = 1.7 eV on Mn)", "starting_structure": "a calculated one from the Alexandria database"}, "ground_state": {"method": "r²SCAN+U", "program": "dft", "energy_above_hull_meV_per_atom": 16}, "notes_on_the_results": {"notes": ["By their coarse meshes of k-points, the list's energies can be several meV off.", "The search of magnetic orders also led to another form, with space group C2 and 9.61 Å³ per atom, which is 3 meV per atom lower. That form is ferromagnetic, with moments of up to 3.39 μB within atomic spheres.", "The magnetic order is undecided, since the lowest states are too close to rank with confidence. One of them has opposed spins and no net moment, and the values are for another.", "This is the lowest state, but for one that is told of below, found from 11 collinear starts. The list's distances and energies, per Mn, are from rougher runs with fewer k-points, on the structure relaxed from parallel spins. With the two compared states relaxed and with the full k-points, the best other state (spins opposed in half of the Mn1–Mn2 pairs at 3.52 Å, half at 3.55 Å and 2/3 of Mn1–Mn1 at 4.60 Å) lies 0.4 meV per Mn lower. That is so slight that parallel spins are shown by convention. The list leaves out further states, from +21 up.", "The best other state, which lay at +21 meV per Mn in the rougher runs, has relaxed into a structure that differs from the ground state's by a strain of up to 2.9% and shifts of up to 0.09 Å. A start with parallel spins that is relaxed from there ends in another form, 3 meV per atom below the one whose results are given here. So the difference between the orders holds a change of structure, and isn't only a coupling of the spins.", "The electrons with a U may settle in several states, and this is the lowest that a search found in this cell.", "It is a half-metal, with its gap in the minority spin.", "The crystal comes out as a metal with its U, which suits insulators: a U favours moments, and an order of charges or orbitals that would open a gap can be missed."]}}